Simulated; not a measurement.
{"formula": "Y2Ni3Ga4Al", "space_group": "P-4m2", "property": "electric field gradients and quadrupole couplings", "method": {"name": "r²SCAN", "program": "our DFT code", "known_error": "In our tests on 74 crystals, 83 quadrupole couplings of various elements lay typically 10% from the measured ones, and within 25% four times in five, though small ones can be far off."}, "notes": ["The gradients are for atoms at rest. Vzz is the tensor's principal value of largest size. A coupling is the size of eQVzz/h, for the isotope's tabulated quadrupole moment Q (Stone, IAEA, INDC(NDS)-0833, 2021). A site's number counts its element's sites in the structure's order."], "caution": "Some of these results are doubtful; see the notes after them.", "values": {"sites": {"Y": {"Vzz_1e21_V_per_m2": 4.32, "asymmetry": 0.1}, "Ni1": {"Vzz_1e21_V_per_m2": -0.73, "asymmetry": 0.0, "isotope": "61Ni", "quadrupole_coupling_size_MHz": 2.88, "highest_NQR_line_MHz": 1.44}, "Ni2": {"Vzz_1e21_V_per_m2": -0.42, "asymmetry": 0.76, "isotope": "61Ni", "quadrupole_coupling_size_MHz": 1.64, "highest_NQR_line_MHz": 0.895}, "Ga1": {"Vzz_1e21_V_per_m2": -2.42, "asymmetry": 0.0, "isotope": "69Ga", "quadrupole_coupling_size_MHz": 10.0, "highest_NQR_line_MHz": 5.01}, "Ga2": {"Vzz_1e21_V_per_m2": -2.41, "asymmetry": 0.0, "isotope": "69Ga", "quadrupole_coupling_size_MHz": 9.96, "highest_NQR_line_MHz": 4.98}, "Ga3": {"Vzz_1e21_V_per_m2": -1.63, "asymmetry": 0.19, "isotope": "69Ga", "quadrupole_coupling_size_MHz": 6.75, "highest_NQR_line_MHz": 3.4}, "Al": {"Vzz_1e21_V_per_m2": -0.64, "asymmetry": 0.0, "Vzz_axis": "along c", "isotope": "27Al", "quadrupole_coupling_size_MHz": 2.28, "highest_NQR_line_MHz": 0.684}}}, "structure": {"cell": {"a": 4.014, "c": 10.28}, "sites": [["Y", "2g", 0, 0.5, 0.2593], ["Ni", "1a", 0, 0, 0], ["Ni", "2g", 0, 0.5, 0.6265], ["Ga", "1c", 0.5, 0.5, 0.5], ["Ga", "1d", 0, 0, 0.5], ["Ga", "2g", 0, 0.5, 0.8533], ["Al", "1b", 0.5, 0.5, 0]], "relaxed_in": "r²SCAN", "starting_structure": "a calculated one from the Alexandria database"}, "ground_state": {"method": "r²SCAN", "program": "our DFT code", "energy_above_hull_meV_per_atom": 84, "magnetic_order": "none"}, "notes_on_the_results": {"notes": ["By Löwdin's projections, Al's p orbital along the axis of Vzz holds 0.78 electrons, and the two across it 0.76 each on average. These counts move charge from anions to cations, so they compare only between sites with like neighbours, and to about 0.03 electron. In our tests an imbalance of under 0.2 electron followed the gradient poorly.", "The gradient at Ni1 and Ni2 is less sure than the known error says. In our repeats of gradients over 0.3 × 10²¹ V/m² that passed our other checks, our DFT code's and VASP's sizes differed by over a quarter at 17 of 48 sites of Ni and 12 of 44 of Ir, against 4% of all others.", "At Y, Ni1, Ni2, Ga1, Ga2 and Ga3, a coarser mesh of k-points may change the gradient by up to a quarter, or by 0.04 × 10²¹ V/m² where it is small."]}, "run_times": {"this_property": ["Our DFT code, r²SCAN single point with electric field gradients (10 atoms, 2,400 k-points): 42 s on 16 vCPUs (Intel Xeon).", "Our DFT code, r²SCAN single point with electric field gradients (10 atoms, 1,152 k-points): 83 s on 4 vCPUs (Intel Xeon).", "Our DFT code, r²SCAN single point (10 atoms, 576 k-points): 77 s on 4 vCPUs (Intel Xeon).", "Together these used 22 vCPU-minutes."]}}